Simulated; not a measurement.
{"formula": "BaY2S4", "space_group": "Cmcm", "property": "dielectric response", "method": {"name": "r²SCAN perturbation theory for the field, and r²SCAN+rVV10 finite displacements for the vibrations, at 0 K", "program": "dft", "known_error": "In our tests against measurements, in r²SCAN, electronic permittivities of main-group and closed-shell compounds were typically 4% too high (65 crystals), and static ones under 20 were 4% off (85, mostly measured at room temperature)."}, "notes": ["The indices and the reflectance, at normal incidence, hold well below the gap and above the vibrations, and the polarisability is by Clausius and Mossotti's relation. A single permittivity is a mean over directions, and the single index and the reflectance follow from the mean electronic permittivity. The principal indices are listed lowest first, and the birefringence is their spread.", "Tensors have x along a and y in the plane of a and b, and a Born tensor is that of the atom at its site's listed position, with a row for each direction of the field. An element's sites are numbered in the structure's order.", "The listed frequencies are harmonic, at Γ and transverse, with each degenerate set given once. Stability away from Γ wasn't calculated.", "The remaining notes are on the crystal's structure and ground state.", "The gap in r²SCAN+rVV10 is typically 20 to 30% too narrow, by our tests."], "caution": "The crystal's structure or ground state is in some doubt; see the notes after the results.", "values": {"static_permittivity": 15.2, "electronic_permittivity": 5.55, "ionic_permittivity": 9.63, "refractive_index": 2.36, "principal_refractive_indices": [2.339, 2.345, 2.381], "birefringence": 0.042, "reflectance_below_the_gap": 0.163, "electronic_polarisability_Å3_per_formula_unit": 25.8, "static_permittivity_tensor": [[16.1, 0, 0], [0, 14.0, 0], [0, 0, 15.4]], "electronic_permittivity_tensor": [[5.67, 0, 0], [0, 5.5, 0], [0, 0, 5.47]], "born_charges_e": [{"site": "Ba", "mean": 2.7, "tensor": [[2.63, 0, 0], [0, 2.98, 0], [0, 0, 2.5]]}, {"site": "Y", "mean": 3.83, "tensor": [[4.09, 0, 0], [0, 3.63, 0.37], [0, 0.48, 3.76]]}, {"site": "S1", "mean": -2.65, "tensor": [[-3.34, 0, 0], [0, -2.76, 0.6], [0, 0.62, -1.84]]}, {"site": "S2", "mean": -2.68, "tensor": [[-1.73, 0, 0], [0, -2.44, 0], [0, 0, -3.85]]}, {"site": "S3", "mean": -2.52, "tensor": [[-2.87, 0, 0], [0, -2.51, -0.1], [0, -0.05, -2.17]]}], "infrared_active_frequencies_cm-1": [44, 86, 103, 105, 116, 142, 149, 161, 201, 205, 221, 229, 233, 238, 262, 286, 310, 317], "permittivity_that_each_adds": [0.95, 0.14, 0.43, 0.65, 0.01, 0.13, 0.0, 0.98, 2.02, 2.13, 0.01, 0.35, 0.25, 0.96, 0.42, 0.02, 0.0, 0.18], "other_optical_frequencies_cm-1": [56, 65, 73, 84, 99, 103, 115, 160, 163, 182, 185, 199, 216, 228, 231, 240, 241, 246, 265, 284, 349], "highest_polar_longitudinal_frequency_cm-1": 365}, "structure": {"cell": {"a": 4.026, "b": 13.143, "c": 13.567}, "sites": [["Ba", "4c", 0, 0.1108, 0.25], ["Y", "8f", 0, 0.3653, 0.0671], ["S", "4a", 0, 0, 0], ["S", "4c", 0, 0.4358, 0.25], ["S", "8f", 0, 0.2671, 0.6107]], "relaxed_in": "r²SCAN+rVV10", "starting_structure": "a calculated one from the Alexandria database"}, "ground_state": {"method": "r²SCAN+rVV10", "program": "dft", "energy_above_hull_meV_per_atom": 29, "magnetic_order": "none"}, "notes_on_the_results": {"notes": ["Of the 9.63 that the ions add to the mean permittivity, 2.13 comes from the vibration at 205 cm⁻¹ (kinetic energy 69% S and 28% Y), 2.02 from that at 201 cm⁻¹ (82% S and 18% Y) and 0.98 from that at 161 cm⁻¹ (83% S and 15% Ba). The lowest vibration that adds 0.1 or more is at 44 cm⁻¹ (42% Y, 39% S and 19% Ba), and adds 0.95. The polar vibrations' mean frequency, weighted by what each adds and taken over inverse squares, is 111 cm⁻¹.", "The lowest optical vibration's kinetic energy is 42% Y, 39% S and 19% Ba, and the highest one's 87% S and 11% Y.", "The structure's symmetry forbids piezoelectricity.", "The remaining notes are on the crystal's structure and ground state.", "The crystal lies 29 meV per atom above another structure of this formula, one from the Materials Project in space group Pnma."]}, "run_times": {"this_property": ["r²SCAN+rVV10 finite-difference Γ-point phonons with their ground state (14 atoms, 48 k-points): 98 s on 16 vCPUs (Intel Xeon).", "r²SCAN DFPT permittivity and Born charges with their ground state (14 atoms, 48 k-points, further k-points of its own for the field's response): 45 s on 16 vCPUs (Intel Xeon).", "Together these used 38 vCPU-minutes."]}}